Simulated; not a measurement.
{"formula": "RbLiMoO4", "space_group": "Cc", "property": "point defect", "of": {"defect": "Rb vacancy"}, "method": {"name": "HSE06 supercell at one k-point, with the atoms held where r²SCAN left them after a search in PBEsol, and corrected for its size", "program": "VASP 6.6.1, with our DFT code for the band gap and the permittivities, and pydefect 0.10.1 for the correction", "known_error": "This sort of defect wasn't checked systematically, but donors' levels deeper than 0.1 eV were 0.3 eV from measured ones on average, and anion vacancies' 0.5 eV; it binds localised holes less deeply than our study in r²SCAN, by up to 2 eV in the widest gaps."}, "notes": ["Charges from +1 to −1 were calculated, in a supercell of 56 atoms whose images lie 11.2 Å apart. There, at one mean-value k-point, away from Γ, VASP relaxed five defect structures with PBEsol, and then, with r²SCAN, the best at each charge that the defect held. A relaxation stops, often at its first step in the second functional, once it is predicted to gain under 4 meV more in the first or 8 meV in the second, and that gain is counted. One that runs out of steps may have up to 50 meV left. The size correction (after Kumagai and Oba) uses a static permittivity of 4.9 to 5.7 by axis.", "In such a compound of Mo, HSE06's gap may be too wide as well as too narrow, and the levels' depths err with it.", "The remaining notes are on the crystal's structure and ground state.", "In a wide-gap oxide of Ti, V, Nb, Ta, Mo or W, the gap in r²SCAN is typically 0 to 15% below the measured edge of absorption, by our tests."], "caution": "Some of these results are doubtful; see the notes after them.", "structure": {"cell": {"a": 9.717, "b": 5.668, "c": 10.034, "beta": 111.07}, "sites": [["Rb", "4a", 0, 0.2187, 0], ["Li", "4a", 0.1194, 0.2407, 0.3708], ["Mo", "4a", 0.2444, 0.2499, 0.7468], ["O", "4a", 0.1152, 0.0594, 0.7783], ["O", "4a", 0.2022, 0.4546, 0.2739], ["O", "4a", 0.236, 0.2118, 0.5693], ["O", "4a", 0.4243, 0.1851, 0.8661]], "relaxed_in": "r²SCAN", "starting_structure": "a calculated one from the Materials Project"}, "values": {"host_band_gap_eV": 6.14, "stable_charges": [0, -1], "further_charges_may_be_stable": true, "transition_levels": [{"charges": "0/-1", "above_valence_band_eV": 0.69, "below_conduction_band_eV": 5.45}]}, "ground_state": {"method": "r²SCAN", "program": "our DFT code", "energy_above_hull_meV_per_atom": 0, "magnetic_order": "none"}, "notes_on_the_results": {"notes": ["VASP then ran HSE06 on two of the defect's structures and on the perfect cell, with the atoms held. Those are the states that were stable in r²SCAN or might become so, and the hybrid hasn't tested any other charge. The valence-band top is the perfect cell's highest level, moved by r²SCAN's step from its k-point to the true top, and the gap of 6.1 eV is HSE06's by our DFT code.", "As the Fermi level rises through the gap, the defect's charge goes from 0 to −1. (0/−1) lies 0.69 eV above the valence-band top and 5.45 eV below the conduction-band bottom. No positive state was found to be stable in the gap (but no starting structure put a second hole into the first one's distortion).", "Counting from the valence-band top, the study from r²SCAN's energies, in the same gap, has (0/−1) at 1.50 eV. That study's energy at a charge of 0 isn't plain r²SCAN's, whose self-interaction tends to spread a carrier. The trapped hole's energy is taken from its orbital, as calculated in the same structure without that carrier.", "At a charge of −1, its 8 nearest O (at first 2.92 to 3.28 Å away) move about 0.1 Å outwards, and its 3 nearest Li (at first 3.30 to 3.48 Å away) move about 0.1 Å inwards. At a charge of 0, with one unpaired electron and 63% of the atoms' spin on one O, its 8 nearest O (at first 2.92 to 3.28 Å away) move about 0.1 Å outwards, and its 3 nearest Li (at first 3.30 to 3.48 Å away) move about 0.05 Å inwards.", "At a charge of 0, HSE06 leaves a force of 1.3 eV/Å, net of any in the perfect cell, on an atom, so that state might gain up to some tenths of an eV by relaxing. With self-interaction taken out, the study in r²SCAN traps a hole 1.50 eV from the valence-band top, at a charge of 0. Methods can differ by half an eV or more on such a carrier, even on one structure."]}, "run_times": {"this_property": ["Our DFT code, r²SCAN single point (14 atoms, 32 k-points): 12 s on 4 vCPUs (Intel Xeon).", "Our DFT code, HSE06 single point with band energies (14 atoms, 24 k-points, bands at 2 k-points): 59 s on 16 vCPUs (Intel Xeon).", "Our DFT code, r²SCAN single point with band energies (14 atoms, 75 k-points, bands at 4 k-points): 20 s on 4 vCPUs (Intel Xeon).", "Our DFT code, r²SCAN DFPT Γ-point phonons, permittivity and Born charges with their ground state (14 atoms, 32 k-points, further k-points of its own for the field's response): 32 s on 16 vCPUs (AMD EPYC).", "pydefect, finite-size charge corrections, 14 runs: 2 to 3 s each on 4 vCPUs, summing to 32 s.", "Its runs, timed or not, include those on the perfect crystal, and the semilocal search for the defect's structures."]}}